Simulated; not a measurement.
{"formula": "Ta4C3N", "space_group": "Pm-3m", "property": "dilute substitutional solute", "of": {"solute": "Ag"}, "method": {"name": "r²SCAN supercell, relaxed in a fixed cell and corrected for its strain", "program": "dft", "known_error": "In pure non-magnetic metals, plain r²SCAN missed 22 measured heats of solution by 0.13 eV on average and up to 0.5, 32 changes of volume by 0.6 Å³ and up to 3.8, with transition metals' the worst, and 18 bindings with a vacancy by 0.07 eV and up to 0.2, and all three heats at saturation were 0.3 to 0.7 eV too high; no compound was checked."}, "notes": ["One atom of Ag took the place of one of Ta or C or N in a supercell of 72 atoms that repeats every 9.9 Å, and the atoms were relaxed in the fixed cell. Each of four unlike sites was calculated.", "No site between the atoms was calculated. Each relaxation kept its starting symmetry, so a lower form with less would have been missed. Zero-point motion and the entropy of vibrations are left out.", "An element's sites are numbered in the order in which the structure lists them.", "The values leave out spin–orbit coupling."], "values": {"replaces": "Ta", "site": ["Ta", "3c", 0, 0.5, 0.5], "heat_of_solution_from_its_element_eV": 2.94, "chemical_potential_of_the_replaced_atom_for_that_heat_from_its_element_eV": -1.38, "heat_of_solution_at_saturation_eV": 2.94, "change_of_volume_Å3_per_solute_atom": 3.7, "strongest_binding_with_a_neighbouring_vacancy_that_is_not_rare_at_that_chemical_potential_eV": 1.27, "that_vacancy_is_of": "C"}, "structure": {"cell": {"a": 4.445}, "sites": [["Ta", "1a", 0, 0, 0], ["Ta", "3c", 0, 0.5, 0.5], ["C", "3d", 0.5, 0, 0], ["N", "1b", 0.5, 0.5, 0.5]], "relaxed_in": "r²SCAN", "starting_structure": "an ordered model of a disordered alloy, made by putting other elements into a structure from the Materials Project or the Crystallography Open Database and relaxing it with the learned potential PET-OMat"}, "ground_state": {"method": "r²SCAN", "program": "dft", "energy_above_hull_meV_per_atom": 81, "magnetic_order": "none"}, "notes_on_the_results": {"notes": ["Its heat of solution on Ta2 is 2.94 eV, counted from fcc Ag (space group Fm-3m). That is for the growth of the host that favours the solute most, with a chemical potential, counted from the element at 0 K, of −1.38 eV for Ta, in equilibrium with elemental C and solid TaN from the Materials Project. It would be 4.29 eV on Ta1, 5.60 eV on C and 6.00 eV on N, in the growth that favours each. So those differences aren't site preferences. In a growth in which the host is poorest in Ta, the Ag prefers the site of Ta2 to that of C by 3.01 eV. In a growth in which the host is poorest in C, the Ag prefers the site of Ta2 to that of C by 2.29 eV. In a growth in which the host is poorest in N, the Ag prefers the site of Ta2 to that of C by 2.29 eV. None of the compounds of Ag that were calculated would form first in that growth, so the heat at saturation is the same. The higher that is, the less dissolves. The host lies 81 meV per atom above its competing phases, which set the chemical potentials. Its own atoms' are on average that much higher, and one element's may be several times that, which would shift the heats.", "Relaxing moves the nearest atoms: 4 C by 0.10 Å outwards on average; 2 N by 0.18 Å outwards on average. By the cell's stress and the host's bulk modulus, each atom of Ag would swell the crystal by 3.7 Å³, or 34% of a mean atom's volume. For the fixed cell's strain, 0.01 eV has been taken off its energy there. The Ag has next to no moment.", "Its binding energy with a vacancy of C at 2.22 Å is 1.27 eV, so they attract. There the Ag, which is on Ta2, moves 0.78 Å towards the empty site, which is 35% of the way. With other neighbours it is 0.65 eV for N at 2.22 Å, −0.35 eV for Ta2 at 3.14 Å and −0.44 eV for Ta1 at 3.14 Å. Each is counted from the solute and the vacancy in cells of their own, with every cell corrected for its strain. With the vacancy of C at 2.22 Å, the Ag has gone 35% of the way to that site, and the pair might part more easily by leaving it there. With the vacancy of N at 2.22 Å, the Ag has gone 32% of the way to that site, and the pair might part more easily by leaving it there. A lone vacancy takes 0.15 eV on Ta2, 0.26 eV on N, 0.37 eV on C and 1.62 eV on Ta1, in the growth for which the heat of solution is given. A kind that takes over 0.3 eV more than the cheapest is rare, and its binding doesn't count."]}, "run_times": {"this_property": ["Choice of a supercell: 2 s on 16 vCPUs (AMD EPYC).", "r²SCAN single point, 3 runs (8 atoms, 1,458 k-points): 8 to 10 s each on 4 vCPUs (AMD EPYC), summing to 27 s.", "r²SCAN single point, 28 runs: from 24 s (72 atoms, 3×3×3 k-mesh, spin-polarised) to 5.2 min (71 atoms, 162 k-points) on 16 vCPUs (AMD EPYC), summing to 56 min.", "r²SCAN relaxation in a fixed cell, 24 runs (3×3×3 k-mesh): from 29 s (72 atoms, 7 steps) to 2.5 min (71 atoms, 8 steps) on 16 vCPUs, summing to 30 min.", "Together these used 23 vCPU-hours.", "Its runs, timed or not, include those on the perfect crystal, but not any shared ones behind its elements' energies and its competing phases."]}}